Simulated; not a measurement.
{"material": "AuAl₂ on 3C-SiC(001)", "family": "contacts to silicon carbide", "design": {"semiconductor": "3C-SiC", "face": "(001)", "contact": "AuAl2"}, "name": "AuAl₂ on 3C-SiC(001)", "semiconductor": "3C-SiC", "semiconductor_face": "(001)", "contact": "AuAl2", "contact_structure": "fluorite type", "contact_space_group": "Fm-3m", "spin": "none, so any magnetic order is left out", "terminating_element": null, "segregated_element": null, "method": "Periodic cells of alternating semiconductor and contact, each with two interfaces and its own orientation of the contact, which takes the strain. The learned potential PET-MAD chose each cell's endings and arrangement. Our DFT code then relaxed all but the semiconductor's middle in r²SCAN (PAW, 480 eV). A barrier joins r²SCAN's Fermi level to the bulk's HSE06 band edges through the electrostatic potential in that middle, with spin–orbit coupling in the valence edge. It and the interface energy are means of the cell's two interfaces. The interface energy is against the bulk semiconductor and the strained contact, whose strain energy is the learned potential's, at the chemical potentials given, which are in the middle of any range that is left free, and against the pure element for any added atoms. That with no reservoir has each cell at the potentials that favour it least, of those that the two crystals allow. A relaxation has settled once its forces are under 0.12 eV/Å and the next step promises under 0.03 eV, or once they are under 0.35 eV/Å and two steps have gained under 0.03 eV.", "check_against_measurements": {"summary": "This method failed its comparison with measurements on such contacts. Against 8 published barriers of cleanly laid or reacted contacts on bare 6H-SiC, it was 0.39 eV off (root mean square), and 0.18 eV too high on average. Seven more, on oxygen-covered 3C-SiC, were 0.71 eV too low. Over all 15, the difference between two contacts was 0.51 eV off, which is worse than the 0.41 eV of predicting none, and had the right sign in only 12 of 23 pairs that differ by 0.2 eV or more. Most compounds, and interface energies, are unchecked. The calculated gaps are 0.11 to 0.14 eV under the measured ones in Hara's thesis (Kyoto University). So these values are this method's, and aren't known to be a real contact's.", "properties": {}}, "notes": ["with one cell, the barrier is that of the arrangement found, and another search could give a different one", "every interface is clean and at 0 K; the search lets the outer 3 to 4 Å of each crystal mix, which for a reactive metal can take up most or all of the contact, as that may be only 11 Å thick", "the search is short and can miss the lowest arrangement, and the barriers have no image lowering or band bending", "the k-mesh is shifted to leave out the zone's centre, so states at a band's very edge aren't sampled; a negative barrier means that the Fermi level lies in the band, and its size is rough", "VASP supplied the band edges' small steps from the k-mesh to the true extrema, and the spin–orbit shift"], "electron_barrier_eV": 0.6, "hole_barrier_eV": 1.62, "hse06_band_gap_eV": 2.22, "interface_energy_J_per_m2": 1.66, "interface_energy_with_no_reservoir_J_per_m2": 1.89, "values_are": "means over the cells", "cells_without_a_result": 0, "barrier_standard_error_eV": 0.27, "barrier_standard_error_is": "from the 0.27 eV by which such a contact's cells usually scatter", "chemical_potentials_against_the_elements_eV": {"Si": -0.36, "C": -0.36, "Au": -0.73, "Al": -0.36}, "cells": [{"contact_face": "(100)", "contact_strains_percent": [2.5, 2.5], "area_angstrom2": 37.9, "formula": "C39Al20Au11Si40", "electron_barrier_eV": 0.6, "hole_barrier_eV": 1.62, "interface_energy_J_per_m2": 1.66, "rough_electron_barriers_at_the_semiconductors_upper_and_lower_faces_from_the_field_in_its_middle_eV": [0.47, 0.74], "k_mesh": [4, 4, 1], "largest_force_eV_per_angstrom": 0.098, "relaxation_settled": true, "thickest_mixed_layer_angstrom": 0.0, "contact_atoms": 31, "contact_atoms_over_3.6_angstrom_from_the_semiconductors": 18, "structure_from_the_learned_potential": {"lattice_angstrom": [[6.157, 0.0, 0.0], [0.0, 6.157, 0.0], [0.003, -1.687, 36.986]], "species": ["Au", "Au", "Al", "Al", "Al", "Al", "Au", "Au", "Au", "Si", "Si", "Si", "Si", "C", "C", "C", "C", "Si", "Si", "Si", "Si", "C", "C", "C", "C", "Si", "Si", "Si", "Si", "C", "C", "C", "C", "Si", "Si", "Si", "Si", "C", "C", "C", "C", "Si", "Si", "Si", "Si", "C", "C", "C", "C", "Si", "Si", "Si", "Si", "C", "C", "C", "C", "Si", "Si", "Si", "Si", "C", "C", "C", "C", "Si", "Si", "Si", "Si", "C", "C", "C", "C", "Si", "Si", "Si", "Si", "C", "C", "C", "C", "Si", "Si", "Si", "Si", "C", "C", "C", "Al", "Al", "Al", "Al", "Au", "Au", "Al", "Al", "Al", "Al", "Au", "Au", "Al", "Al", "Al", "Al", "Au", "Au", "Al", "Al", "Al", "Al"], "cartesian_positions_angstrom": [[3.079, 4.623, -15.275], [6.159, 1.545, -15.11], [4.558, 6.062, -13.686], [1.604, 6.066, -13.686], [4.556, 3.182, -13.686], [1.604, 3.18, -13.683], [3.083, 1.544, -12.298], [0.002, 4.625, -12.182], [6.157, 1.546, -12.132], [1.81, 4.622, -10.404], [4.346, 4.622, -10.405], [1.621, 1.544, -10.299], [4.537, 1.545, -10.298], [1.556, 6.15, -9.261], [4.599, 6.15, -9.261], [1.557, 3.094, -9.261], [4.6, 3.095, -9.261], [6.157, 6.146, -8.2], [6.157, 3.097, -8.199], [3.078, 0.004, -8.148], [3.079, 3.084, -8.148], [6.157, 1.542, -7.11], [-0.0, 4.621, -7.091], [3.078, 1.543, -7.068], [3.078, 4.622, -7.067], [1.532, 1.541, -5.993], [4.626, 1.542, -5.993], [4.622, 4.62, -5.987], [1.534, 4.62, -5.987], [1.536, 0.003, -4.902], [1.536, 3.079, -4.901], [4.621, 0.003, -4.902], [4.621, 3.08, -4.901], [3.079, 3.079, -3.81], [3.079, 0.0, -3.81], [6.157, 3.079, -3.81], [6.157, 0.0, -3.81], [3.079, 4.618, -2.721], [3.079, 1.539, -2.721], [6.157, 4.618, -2.721], [6.157, 1.539, -2.721], [4.618, 1.539, -1.633], [4.618, 4.618, -1.633], [1.539, 1.539, -1.633], [1.539, 4.618, -1.633], [4.618, 3.079, -0.544], [4.618, 0.0, -0.544], [1.539, 3.079, -0.544], [1.539, 0.0, -0.544], [0.0, 0.0, 0.544], [0.0, 3.079, 0.544], [3.079, 0.0, 0.544], [3.079, 3.079, 0.544], [0.0, 1.539, 1.633], [0.0, 4.618, 1.633], [3.079, 1.539, 1.633], [3.079, 4.618, 1.633], [1.539, 4.618, 2.721], [1.539, 1.539, 2.721], [4.618, 4.618, 2.721], [4.618, 1.539, 2.721], [1.539, 0.0, 3.81], [1.539, 3.079, 3.81], [4.618, 0.0, 3.81], [4.618, 3.079, 3.81], [3.079, 3.074, 4.902], [3.079, -0.002, 4.903], [6.157, 3.071, 4.899], [6.157, 0.005, 4.899], [6.157, 4.618, 5.97], [3.079, 4.614, 5.993], [3.079, 1.536, 5.998], [6.157, 1.539, 6.001], [1.524, 4.61, 7.07], [4.634, 4.61, 7.07], [4.611, 1.539, 7.099], [1.547, 1.539, 7.098], [1.518, 0.002, 8.169], [4.636, 0.002, 8.173], [4.636, 3.076, 8.177], [1.524, 3.075, 8.177], [3.076, 5.782, 9.145], [3.081, 3.391, 9.183], [6.159, 3.055, 9.311], [6.157, 6.132, 9.327], [6.159, 4.595, 10.376], [0.003, 1.503, 10.371], [3.084, 2.966, 10.99], [1.66, 1.574, 11.517], [4.511, 1.576, 11.523], [1.613, 4.367, 11.593], [4.559, 4.36, 11.602], [3.087, 6.051, 12.925], [0.009, 2.958, 13.272], [1.58, 1.369, 14.489], [4.592, 1.366, 14.488], [4.572, 4.541, 14.492], [1.601, 4.54, 14.492], [3.088, 2.945, 15.949], [0.008, 6.016, 15.947], [4.623, 4.48, 17.424], [1.552, 1.4, 17.419], [4.619, 1.4, 17.419], [1.549, 4.48, 17.424], [0.007, 2.937, 18.887], [3.086, 6.018, 18.891], [1.513, 4.507, 20.349], [4.655, 1.37, 20.35], [1.511, 1.368, 20.349], [4.652, 4.505, 20.35]]}, "structure_relaxed_in_r2scan": {"lattice_angstrom": [[6.157, 0.0, 0.0], [0.0, 6.157, 0.0], [0.004, -1.697, 36.851]], "species": ["Au", "Au", "Al", "Al", "Al", "Al", "Au", "Au", "Au", "Si", "Si", "Si", "Si", "C", "C", "C", "C", "Si", "Si", "Si", "Si", "C", "C", "C", "C", "Si", "Si", "Si", "Si", "C", "C", "C", "C", "Si", "Si", "Si", "Si", "C", "C", "C", "C", "Si", "Si", "Si", "Si", "C", "C", "C", "C", "Si", "Si", "Si", "Si", "C", "C", "C", "C", "Si", "Si", "Si", "Si", "C", "C", "C", "C", "Si", "Si", "Si", "Si", "C", "C", "C", "C", "Si", "Si", "Si", "Si", "C", "C", "C", "C", "Si", "Si", "Si", "Si", "C", "C", "C", "Al", "Al", "Al", "Al", "Au", "Au", "Al", "Al", "Al", "Al", "Au", "Au", "Al", "Al", "Al", "Al", "Au", "Au", "Al", "Al", "Al", "Al"], "cartesian_positions_angstrom": [[3.079, 4.621, -15.222], [6.157, 1.541, -15.099], [4.543, 6.068, -13.615], [1.614, 6.068, -13.615], [4.543, 3.172, -13.617], [1.614, 3.172, -13.617], [3.079, 1.545, -12.294], [0.0, 4.617, -12.16], [6.157, 1.538, -12.142], [1.817, 4.619, -10.397], [4.34, 4.619, -10.397], [1.626, 1.539, -10.315], [4.532, 1.539, -10.315], [1.558, 6.147, -9.271], [4.599, 6.147, -9.271], [1.558, 3.09, -9.272], [4.599, 3.09, -9.272], [6.157, 6.142, -8.211], [6.157, 3.094, -8.212], [3.079, 0.003, -8.156], [3.079, 3.076, -8.157], [6.157, 1.54, -7.112], [0.0, 4.618, -7.092], [3.079, 1.54, -7.066], [3.079, 4.618, -7.069], [1.53, 1.54, -5.998], [4.627, 1.54, -5.998], [4.623, 4.618, -5.992], [1.534, 4.618, -5.992], [1.536, 0.001, -4.898], [1.536, 3.078, -4.898], [4.622, 0.001, -4.898], [4.622, 3.078, -4.898], [3.079, 3.079, -3.81], [3.079, 0.0, -3.81], [6.157, 3.079, -3.81], [6.157, 0.0, -3.81], [3.079, 4.618, -2.721], [3.079, 1.539, -2.721], [6.157, 4.618, -2.721], [6.157, 1.539, -2.721], [4.618, 1.539, -1.633], [4.618, 4.618, -1.633], [1.539, 1.539, -1.633], [1.539, 4.618, -1.633], [4.618, 3.079, -0.544], [4.618, 0.0, -0.544], [1.539, 3.079, -0.544], [1.539, 0.0, -0.544], [0.0, 0.0, 0.544], [0.0, 3.079, 0.544], [3.079, 0.0, 0.544], [3.079, 3.079, 0.544], [0.0, 1.539, 1.633], [0.0, 4.618, 1.633], [3.079, 1.539, 1.633], [3.079, 4.618, 1.633], [1.539, 4.618, 2.721], [1.539, 1.539, 2.721], [4.618, 4.618, 2.721], [4.618, 1.539, 2.721], [1.539, 0.0, 3.81], [1.539, 3.079, 3.81], [4.618, 0.0, 3.81], [4.618, 3.079, 3.81], [3.079, 3.076, 4.905], [3.079, 0.002, 4.906], [6.157, 3.073, 4.898], [6.157, 0.012, 4.898], [6.158, 4.625, 5.977], [3.079, 4.618, 6.003], [3.079, 1.538, 6.006], [6.158, 1.544, 6.003], [1.52, 4.61, 7.078], [4.638, 4.61, 7.078], [4.616, 1.546, 7.104], [1.542, 1.545, 7.104], [1.512, 0.011, 8.184], [4.646, 0.012, 8.185], [4.638, 3.078, 8.183], [1.521, 3.078, 8.183], [3.079, 5.786, 9.121], [3.079, 3.389, 9.194], [6.158, 3.061, 9.318], [6.158, 6.129, 9.348], [6.159, 4.588, 10.396], [0.002, 1.517, 10.382], [3.08, 2.967, 10.996], [1.651, 1.584, 11.545], [4.511, 1.585, 11.547], [1.6, 4.343, 11.619], [4.562, 4.342, 11.62], [3.082, 6.032, 12.864], [0.003, 2.93, 13.244], [1.586, 1.338, 14.444], [4.578, 1.337, 14.444], [4.563, 4.523, 14.451], [1.601, 4.522, 14.451], [3.082, 2.922, 15.9], [0.004, 5.995, 15.892], [4.616, 4.466, 17.4], [1.548, 1.376, 17.396], [4.617, 1.376, 17.396], [1.55, 4.466, 17.4], [0.004, 2.922, 18.804], [3.083, 6.002, 18.828], [1.526, 4.477, 20.288], [4.639, 1.371, 20.287], [1.527, 1.371, 20.287], [4.64, 4.477, 20.288]]}}], "notes_on_the_results": {"notes": ["the search could add or remove atoms at the chemical potentials given, as if from a reservoir, and the interface energy includes what that gained; had the two crystals been their only source, with pure elements left over, the same cells would give 1.89 J/m², or less if those elements reacted in turn"]}, "run_times": ["structure search with the learned potential PET-MAD (110 atoms): 568 s on 16 vCPUs (AMD EPYC).", "r²SCAN relaxation in our DFT code (110 atoms): 54 s on 16 vCPUs (AMD EPYC).", "r²SCAN single point in our DFT code (110 atoms): 190 s on 16 vCPUs (Intel Xeon)."]}